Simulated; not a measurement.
{"formula": "Mn2GaAl", "space_group": "Pmmm", "property": "shifts of the vibrations at Γ with pressure", "method": {"name": "harmonic modes at Γ, from force constants by displacements in r²SCAN, in cells with 2% less and more volume, with the shape and atoms relaxed, in the same magnetic order", "program": "The DFT code, with our own scripts for the modes and their slopes", "known_error": "In our only test on a metal, Sb, the slope was nearly twice the measured one, while in 14 insulators without moments, half of 62 measured slopes, all under 10 cm⁻¹ per GPa, were met within 0.4."}, "notes": ["A Grüneisen parameter is −d ln ν/d ln V, and a slope is that times the frequency over the bulk modulus, both at zero pressure and 0 K.", "In our tests, two codes' Grüneisen parameters differed by up to 0.15 for lines above 170 cm⁻¹, and mostly by up to 0.4 for those from 90 to 150, and none under 90 was compared. For a line near 90 cm⁻¹ that pressure softens fast, they were −5.9 and −4.4.", "In our tests on 20 non-magnetic metals in r²SCAN, 1.5 times the k-points along each axis changed the highest line's Grüneisen parameter by 3% or less in 18, and by 10 and 14% in the other two.", "The k-points can move a metal's low modes far: in our tests a denser mesh raised one by half in one metal, and made a large imaginary one real in another.", "The remaining notes are on the crystal's structure and ground state.", "r²SCAN can give a metal moments that are too large, or that the real one lacks, and can choose the wrong order.", "r²SCAN's large moments on Mn made several metals' volumes over 5% too large in our tests."], "caution": "Some of these results are doubtful; see the notes after them.", "structure": {"cell": {"a": 2.784, "b": 3.63, "c": 5.54}, "sites": [["Mn", "2q", 0, 0, 0.2501], ["Ga", "1f", 0.5, 0.5, 0], ["Al", "1h", 0.5, 0.5, 0.5]], "relaxed_in": "r²SCAN", "starting_structure": "a calculated one from the Alexandria database"}, "values": {"highest_mode_slope_cm-1_per_GPa": 5.8, "highest_mode_gruneisen_parameter": 1.9, "least_gruneisen_parameter_of_modes_from_50_cm-1": 1.53, "modes": [{"frequency_cm-1": 146, "symmetry": "B2g", "allowed_in": "Raman", "gruneisen_parameter": 1.8, "slope_cm-1_per_GPa": 2.6, "kinetic_energy_and_motion": "Mn 100%"}, {"frequency_cm-1": 156, "symmetry": "B3u", "allowed_in": "infrared", "gruneisen_parameter": 1.9, "slope_cm-1_per_GPa": 3.0, "kinetic_energy_and_motion": "Ga 65%, Mn 22%"}, {"frequency_cm-1": 194, "symmetry": "B2u", "allowed_in": "infrared", "gruneisen_parameter": 1.91, "slope_cm-1_per_GPa": 3.7, "kinetic_energy_and_motion": "Ga 66%, Mn 22%"}, {"frequency_cm-1": 195, "symmetry": "B3g", "allowed_in": "Raman", "gruneisen_parameter": 2.19, "slope_cm-1_per_GPa": 4.3, "kinetic_energy_and_motion": "Mn 100%"}, {"frequency_cm-1": 200, "symmetry": "B1u", "allowed_in": "infrared", "gruneisen_parameter": 1.78, "slope_cm-1_per_GPa": 3.6, "kinetic_energy_and_motion": "Ga 62%, Mn 38%"}, {"frequency_cm-1": 242, "symmetry": "Ag", "allowed_in": "Raman", "gruneisen_parameter": 1.53, "slope_cm-1_per_GPa": 3.7, "kinetic_energy_and_motion": "Mn 100%"}, {"frequency_cm-1": 263, "symmetry": "B3u", "allowed_in": "infrared", "gruneisen_parameter": 1.55, "slope_cm-1_per_GPa": 4.1, "kinetic_energy_and_motion": "Al 74%, Mn 25%"}, {"frequency_cm-1": 296, "symmetry": "B1u", "allowed_in": "infrared", "gruneisen_parameter": 1.64, "slope_cm-1_per_GPa": 4.8, "kinetic_energy_and_motion": "Al 87%"}, {"frequency_cm-1": 306, "symmetry": "B2u", "allowed_in": "infrared", "gruneisen_parameter": 1.9, "slope_cm-1_per_GPa": 5.8, "kinetic_energy_and_motion": "Al 75%, Mn 25%"}], "bulk_modulus_GPa": 100, "percent_change_of_axes_for_1_percent_of_volume": {"a": 0.27, "b": 0.46, "c": 0.27}}, "ground_state": {"method": "r²SCAN", "program": "dft", "energy_above_hull_meV_per_atom": 0, "magnetic_order": "antiferromagnetic"}, "notes_on_the_results": {"notes": ["If it's really a metal, free electrons largely hide the infrared lines.", "A separate calculation of its harmonic spectrum, by frozen waves, found no imaginary mode at its own wavevectors.", "The remaining notes are on the crystal's structure and ground state.", "The crystal's relaxation began in space group P4/mmm with 4 atoms in the primitive cell, and didn't keep that symmetry."]}, "run_times": {"this_property": ["r²SCAN relaxation in a fixed cell, 6 runs (8 atoms, 780 k-points, spin-polarised): from 9 s (1 step) to 16 s (3 steps) on 16 vCPUs (AMD EPYC), summing to 76 s.", "r²SCAN finite-difference Γ-point phonons with their ground state, 3 runs (8 atoms, 780 k-points, spin-polarised): 5.4 to 11 min each on 16 vCPUs, summing to 23 min.", "Together these used 6.4 vCPU-hours."]}}